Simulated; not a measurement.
{"material": "amorphous Si₅₄Mg₂₆Ti₂₀ oxide", "family": "silicate glasses and oxynitrides", "design": {"base": "Si", "second": "Ti", "second_percent": 20, "third": "Mg", "third_percent": 26, "fourth": null, "fourth_percent": 0, "nitrogen": 0}, "nominal_atomic_percent": {"Mg": 9.49, "O": 63.5, "Si": 19.71, "Ti": 7.3}, "method": "One cell of this glass, which learned potentials quenched from the melt and DFT then relaxed. One cell's values scatter about the glass's. Springs kept the hot anions from pairing. So fast a quench leaves more disorder than a real glass has, and the composition may really crystallise or unmix. VASP then calculated the cells in r²SCAN+rVV10 at one k-point, without spin. A cell counts as relaxed if no force is over 0.15 eV/Å. A learned potential proposes how the ions follow a strain or a field, and directions in which it slides are pinned. That can leave one cell's modulus a fifth too high. The moduli are Voigt's averages, an upper bound. Neighbours are counted within 1.32 times the cation's usual distance to its three nearest anions, and their means are over the cations. The mean bond length averages each kind of bond's median. The formation energy is from the elements' crystals and molecules, whose runs had their own cutoff and k-meshes, with no correction. The electrons' responses are plain r²SCAN's. The spectrum is of independent electrons on a finer mesh, with the empty bands raised by HSE06's shift. Tauc's line is fitted where α is 30,000 to 200,000 per cm, and no gap is given where it ends well below the cells' lowest transitions. The index is at 633 nm, from ε∞ in a finite field, with that spectrum's dispersion.", "check_against_measurements": {"summary": "Against measurements on dense films and bulk glasses of oxides and oxynitrides, this method's mean error, and its root-mean-square error in a change, were: density 1% low and 5% (45 cases); Young's modulus 18% low and 21% (29 cases); index 1% high and 3% (34 cases); dielectric constant κ 3% low and 37% (76 cases); Tauc gap 13% low and 23% (31 cases, and 1 with no value). Over amorphous materials of all sorts, they were 1% high and 2% for 50 bond lengths, and 1% high and 13% for 53 coordination numbers. No formation energy or thermal conductivity was compared.", "properties": {"density": {"bar": "met", "least_change_taken_as_resolved": "12%"}, "Young's modulus": {"bar": "missed, with an error in a change of 21% (23% among films), against a bar of 11% and 64% for predicting no change", "least_change_taken_as_resolved": "26%"}, "refractive index": {"bar": "missed, with an error in a change of 4.1% among films, against a bar of 3.5% and 19% for predicting no change", "least_change_taken_as_resolved": "7%"}, "dielectric constant κ": {"bar": "missed, with an error in a change of 37% (45% among films), against a bar of 15% and 90% for predicting no change", "least_change_taken_as_resolved": "45%"}, "Tauc gap": {"bar": "missed, with an error in a change of 23%, against a bar of 9% and 39% for predicting no change", "least_change_taken_as_resolved": "26%"}, "mean bond length": {"bar": "missed, with an error in a change of 2.7% among films, against a bar of 2% and 22% for predicting no change", "least_change_taken_as_resolved": "4%"}, "mean coordination number": {"bar": "missed, with an error in a change of 13% (15% among films), against a bar of 10% and 69% for predicting no change", "least_change_taken_as_resolved": "17%"}}}, "atoms_in_the_cell": {"Mg": 9, "O": 61, "Si": 19, "Ti": 7}, "density_g_per_cm3": 2.828, "youngs_modulus_gpa": 93.222, "mean_coordination": 4.457, "mean_bond_length_angstrom": 1.816, "formation_energy_ev_per_atom": -3.026, "bulk_modulus_gpa": 64.086, "shear_modulus_gpa": 37.065, "failures": [], "structure_from_the_learned_potential": {"cubic_cell_side_angstrom": 10.689, "positions_angstrom": {"Mg": [[5.402, 8.686, 10.023], [3.666, 2.059, 2.511], [2.541, 8.358, 10.581], [4.326, 4.101, 5.234], [6.51, 5.764, 3.135], [3.659, 10.118, 7.956], [10.439, 9.371, 8.972], [10.626, 5.739, 9.482], [10.064, 2.455, 10.13]], "O": [[7.505, 1.394, 1.255], [4.11, 7.205, 10.207], [8.468, 5.757, 5.863], [3.079, 1.246, 8.594], [8.472, 5.487, 9.448], [2.912, 5.358, 6.352], [7.552, 9.801, 2.649], [10.557, 9.449, 6.912], [3.238, 4.876, 0.42], [6.71, 4.583, 7.512], [4.572, 1.023, 1.031], [9.656, 2.864, 1.426], [8.936, 9.106, 4.799], [1.826, 10.52, 0.82], [1.389, 7.503, 6.09], [5.193, 8.834, 1.497], [5.932, 5.33, 10.374], [6.248, 6.97, 6.429], [7.981, 5.029, 1.995], [8.649, 1.771, 3.667], [3.989, 2.707, 6.456], [0.604, 3.965, 10.216], [1.729, 8.946, 8.524], [4.877, 0.061, 6.227], [8.234, 7.742, 0.308], [2.405, 2.406, 0.786], [10.668, 8.87, 0.41], [0.449, 10.576, 4.632], [6.551, 10.301, 10.524], [10.32, 6.25, 0.809], [9.242, 0.763, 6.111], [2.006, 3.556, 8.03], [9.044, 3.286, 5.752], [7.071, 9.532, 6.666], [1.592, 1.624, 6.383], [6.557, 0.863, 8.203], [4.907, 8.694, 7.955], [0.33, 5.116, 6.004], [8.251, 2.732, 9.492], [9.508, 8.008, 2.622], [6.926, 1.507, 5.658], [3.701, 3.907, 3.306], [5.791, 2.802, 9.843], [4.079, 5.048, 8.634], [9.998, 0.373, 1.892], [4.123, 8.734, 3.852], [3.766, 9.873, 9.98], [4.683, 6.361, 2.638], [6.114, 4.839, 4.916], [9.914, 4.809, 3.749], [9.743, 7.566, 8.884], [7.14, 7.43, 3.732], [2.036, 6.037, 4.052], [2.843, 0.825, 4.106], [2.724, 7.607, 1.788], [10.414, 0.474, 9.973], [5.351, 0.586, 3.329], [1.35, 4.552, 1.948], [1.612, 6.095, 8.628], [2.411, 9.881, 6.184], [7.047, 7.805, 8.773]], "Si": [[1.615, 6.002, 5.582], [1.856, 3.897, 0.545], [2.607, 5.062, 7.983], [2.769, 2.299, 7.363], [4.187, 7.92, 2.414], [8.325, 7.115, 9.482], [9.596, 4.746, 5.315], [9.672, 7.705, 1.076], [6.883, 5.508, 6.168], [0.226, 10.505, 0.696], [8.886, 1.576, 2.086], [8.194, 8.538, 3.459], [9.883, 10.099, 5.556], [6.414, 0.364, 6.707], [1.787, 0.483, 5.287], [6.3, 8.259, 7.36], [8.443, 1.887, 5.259], [1.4, 8.809, 6.966], [4.366, 5.649, 10.115]], "Ti": [[4.376, 10.411, 4.456], [2.914, 5.418, 2.608], [3.224, 0.779, 10.559], [6.909, 1.466, 9.911], [9.651, 4.737, 1.961], [6.198, 10.476, 1.626], [6.961, 4.223, 9.267]]}}, "structure_relaxed_by_dft": {"cubic_cell_side_angstrom": 10.661, "positions_angstrom": {"Mg": [[5.358, 8.713, 10.021], [3.564, 2.021, 2.479], [2.548, 7.862, 10.182], [4.436, 3.962, 5.167], [6.504, 5.751, 3.087], [3.569, 10.056, 7.957], [10.487, 9.38, 8.976], [10.66, 5.738, 9.469], [10.081, 2.446, 10.103]], "O": [[7.42, 1.42, 1.257], [4.331, 7.092, 10.207], [8.475, 5.816, 5.846], [3.031, 1.215, 8.609], [8.535, 5.469, 9.371], [2.91, 5.479, 6.463], [7.504, 9.766, 2.635], [10.483, 9.502, 6.881], [3.327, 4.812, 0.436], [6.756, 4.584, 7.471], [4.514, 0.96, 1.036], [9.629, 2.851, 1.423], [8.909, 9.109, 4.776], [1.795, 10.626, 1.116], [1.264, 7.496, 5.99], [5.148, 8.822, 1.486], [6.08, 5.196, 10.452], [6.158, 6.947, 6.398], [8.014, 5.044, 1.989], [8.548, 1.813, 3.661], [3.977, 2.727, 6.499], [0.61, 3.984, 10.194], [1.743, 8.89, 8.377], [4.752, 0.051, 6.195], [8.258, 7.722, 0.254], [2.409, 2.402, 0.735], [0.003, 8.873, 0.415], [0.34, 0.075, 4.626], [6.494, 10.28, 10.486], [10.34, 6.242, 0.814], [9.063, 0.801, 6.128], [2.059, 3.628, 8.102], [8.957, 3.321, 5.753], [6.966, 9.527, 6.536], [1.558, 1.697, 6.432], [6.511, 0.834, 8.145], [4.912, 8.706, 7.992], [0.346, 5.072, 6.05], [8.264, 2.678, 9.444], [9.479, 7.993, 2.612], [6.777, 1.576, 5.614], [3.751, 3.845, 3.278], [5.791, 2.784, 9.759], [4.219, 4.992, 8.649], [9.858, 0.344, 1.897], [3.9, 8.693, 3.751], [3.552, 9.7, 9.999], [4.667, 6.351, 2.617], [6.161, 4.811, 4.871], [9.939, 4.792, 3.759], [9.83, 7.546, 8.846], [7.12, 7.396, 3.739], [2.085, 5.943, 4.082], [2.782, 0.917, 4.097], [2.687, 7.451, 1.624], [10.516, 0.494, 9.988], [5.281, 0.493, 3.344], [1.388, 4.533, 1.927], [1.838, 6.169, 8.906], [2.324, 9.9, 6.064], [7.134, 7.804, 8.65]], "Si": [[1.617, 5.978, 5.598], [1.895, 3.895, 0.515], [2.724, 5.112, 8.069], [2.762, 2.326, 7.422], [4.096, 7.883, 2.314], [8.377, 7.102, 9.395], [9.579, 4.758, 5.32], [9.676, 7.694, 1.069], [6.885, 5.527, 6.13], [0.241, 10.488, 0.786], [8.807, 1.591, 2.086], [8.163, 8.515, 3.453], [9.776, 10.16, 5.542], [6.298, 0.382, 6.637], [1.71, 0.605, 5.272], [6.273, 8.254, 7.312], [8.311, 1.943, 5.249], [1.326, 8.818, 6.836], [4.531, 5.529, 10.153]], "Ti": [[4.228, 10.332, 4.428], [2.951, 5.37, 2.608], [3.127, 0.666, 10.604], [6.875, 1.433, 9.851], [9.679, 4.727, 1.959], [6.15, 10.456, 1.642], [7.039, 4.176, 9.213]]}}, "run_times": ["melt and quench on the learned potential PET-MAD-S 1.6 (with VASP's single points, to correct its pressure), 6 runs (96 to 102 atoms): 3,695 to 6,715 s each on 4 vCPUs (AMD EPYC, Intel Xeon).", "r²SCAN+rVV10 relaxation in VASP, 6 runs (96 to 102 atoms): 386 to 1,273 s each on 16 vCPUs (AMD EPYC).", "r²SCAN response to a field in VASP, 4 runs (96 to 102 atoms): 1,032 to 2,192 s each on 16 vCPUs (AMD EPYC).", "r²SCAN+rVV10 force constants in VASP, 4 runs (96 to 102 atoms): 524 to 1,460 s each on 16 vCPUs (AMD EPYC, Intel Xeon).", "r²SCAN+rVV10 elastic constants in VASP, 5 runs (96 to 102 atoms): 750 to 1,443 s each on 16 vCPUs (AMD EPYC, Intel Xeon).", "HSE06 levels in VASP, 4 runs (96 to 102 atoms): 112 to 184 s each on 16 vCPUs (AMD EPYC, Intel Xeon).", "r²SCAN optical spectrum in VASP, 4 runs (96 to 102 atoms): 537 to 769 s each on 16 vCPUs (AMD EPYC).", "r²SCAN+rVV10 elastic constants in VASP, with no result: 742 s on 16 vCPUs (Intel Xeon)."]}